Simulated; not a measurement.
{"formula": "HfFeGe", "space_group": "P-62m", "property": "phonon-limited electrical resistivity", "method": {"name": "An attempt at harmonic phonons and their coupling to each spin's electrons by linear response in PBEsol, without spin–orbit coupling, and then at the Boltzmann equation with the spins held as they came out, whose result our own script scales to the converged plasma energies", "program": "dft"}, "notes": ["Magnons and disorder of the spins are left out. They add to the resistivity and mix the two spins' currents, the more so the nearer the ordering temperature is, which isn't calculated here.", "These numbers are for spins that are held in order, which can itself make directions differ. If the real crystal orders only below 300 K, or not at all, then at 300 K its current isn't polarised, and any disordered moments may scatter more than the phonons do.", "It's in PBEsol since we don't run r²SCAN's linear response on magnets.", "The remaining notes are on the crystal's structure and ground state.", "A real form can lie above another if it is made at high pressure or temperature. DFT can also misrank two forms, as r²SCAN puts rutile above anatase, and hcp Co above bcc.", "r²SCAN puts the magnetic metals Cr, Fe and Co too low in energy beside many of their compounds, so one that has been made can seem unstable, most of all where that element is among its competing phases.", "r²SCAN can give a metal moments that are too large, or that the real one lacks, and can choose the wrong order."], "caution": "Some of these results are doubtful; see the notes after them.", "structure": {"cell": {"a": 6.698, "c": 3.609}, "sites": [["Hf", "3f", 0.4088, 0, 0], ["Fe", "3g", 0.7507, 0, 0.5], ["Ge", "1a", 0, 0, 0], ["Ge", "2d", "1/3", "2/3", 0.5]], "relaxed_in": "r²SCAN", "starting_structure": "a calculated one from the Materials Project"}, "values": {"resistivity_300K_microohm_cm": null}, "ground_state": {"method": "r²SCAN", "program": "dft", "energy_above_hull_meV_per_atom": 21, "magnetic_order": "ferrimagnetic", "kind_of_order_is_decided_in_this_method": false}, "notes_on_the_results": {"notes": ["No value is given. PBEsol loses or turns 44% of its moments, so the response would be of another state than the ground state's. Either state may be the real one.", "The run's numbers follow all the same. They may be far off.", "The DFT code relaxed the crystal again in PBEsol, starting from the ground state's magnetic order, where its volume is 4.5% smaller and its cell's proportions change by 3%. The moments within its atoms' spheres are 45% below the ground state's, and its net moment is 0.31 μB per formula unit, against the ground state's 0.50. Linear response gave its harmonic phonons and their coupling to each spin's electrons, on a mesh that stands for a supercell 11 Å wide.", "With the spins held as they came out, the Boltzmann equation gives a perfect crystal 113 μΩ cm from phonons at 300 K, as the inverse of its mean conductivity. Its principal values are 64.8, 170 and 188. The mean free path, weighted by the current, is 3.84 nm.", "Carriers, in PBEsol: those of the majority spin have a plasma energy of 1.51 eV and 0.37 states per eV per atom, with λ = 0.72 and λ_tr = 0.80. Those of the minority have a plasma energy of 1.45 eV and 0.16 states per eV per atom, with λ = 0.28 and λ_tr = 0.30. λ_tr counts each collision by how much it turns the current.", "By Ziman's formula, each spin's conductivity goes as its plasma energy squared over λ_tr. If only phonons scatter, and no collision flips a spin, the current's spin polarisation is then −42% in the mean over directions, and runs from −53% to −39% with the direction.", "By Drude's formula, the resistivity is scaled from the plasma energies on the Fermi surface's mesh to the converged ones. On half as many points along each axis of that mesh, it differs by up to 4%. For a spin that carries much of the current, the density of states on the mesh for the Fermi surface is 4% below the converged one, so λ is probably about as much too low. The phonons' own mesh wasn't refined. At q = (0, 0.5, 0), q = (0, 0.5, 0.5), q = (0.5, 0, 0) and q = (0.5, 0, 0.5) in the reciprocal axes of the cell that is given, where a distortion would double the primitive cell, the phonons are merely interpolated, so an instability there could be missed.", "The remaining notes are on the crystal's structure and ground state.", "The crystal lies 21 meV per atom above another structure of this formula, one from our own calculations in space group Pnma.", "The magnetic order is undecided, since most of the net moment is that of Fe spins, alone or in chains or layers, on which the other spins' couplings largely cancel, and no order was obtained that differs only in that these alternate.", "A non-collinear magnetic order, of which none was calculated, is likely to be lower.", "In its magnetic order, a distortion shifts atoms by up to 0.01 Å, which is averaged out in the structure that is given."], "on_the_method": {"known_error": "It leaves out magnons and disorder of the spins, and in our tests it gave 0.24 to 0.79 times the measured resistivities of seven magnets that are ordered at 300 K, and Fe's current a polarisation of 21%, against 77% measured in a film (arXiv:2412.20531). Those runs had passed the checks that this one failed."}}, "run_times": {"this_property": ["PBEsol single point, 2 runs (9 atoms, spin-polarised): 12 s (64 k-points) and 60 s (720 k-points) on 4 vCPUs (AMD EPYC).", "PBEsol relaxation (9 atoms, 300 k-points, spin-polarised, 6 steps): 24 s on 16 vCPUs (AMD EPYC).", "PBEsol DFPT electron–phonon coupling with its ground state and Boltzmann resistivity (9 atoms, 324 k-points, 12-point q-mesh, 6,144-point fine k- and q-mesh, spin-polarised): 2.1 h on 60 vCPUs (Intel Xeon).", "Together these used 125 vCPU-hours."]}}